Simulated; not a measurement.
{"title": "Co-reactant's ligand exchange, on β-Si₃N₄(0001) with 6.0 NH₂ and 6.0 NH per nm²: first ZrCl₄ binds at N–H and loses Cl as HCl; and in this step N₂H₄ replaces the grafted group's Cl with NHNH₂, releasing HCl", "sort": "co-reactant's ligand exchange", "process": "Steps of this sort occur in a co-reactant's half-cycle of atomic layer deposition. These molecules and this surface are one of many combinations that were calculated for comparison, and need not be a working process.", "equation": "N–ZrCl₃* + N₂H₄ → N–ZrCl₂(NHNH₂)* + HCl", "notation": "A star marks what is bound to the surface. The atoms before a grafted atom count the surface's hydrogens that its ligands have taken, and it may be bonded to more.", "surface": "β-Si₃N₄(0001) with 6.0 NH₂ and 6.0 NH per nm², carrying the product of N–H* + ZrCl₄ → N–ZrCl₃* + HCl. Its Zr atom is bonded to one N and three NH₂ of the face's own", "molecules": ["ZrCl₄, zirconium tetrachloride", "N₂H₄, hydrazine", "HCl, hydrogen chloride"], "series": [{"series": "on several surfaces: first ZrCl₄ binds at X–H and loses Cl as HCl; and in this step N₂H₄ replaces the grafted group's Cl with NHNH₂, releasing HCl", "what_changes": "the surface", "here": "β-Si₃N₄(0001) with 6.0 NH₂ and 6.0 NH per nm²"}, {"series": "on β-Si₃N₄(0001) with 6.0 NH₂ and 6.0 NH per nm²: first MCl₄ binds at N–H and loses Cl as HCl; and in this step N₂H₄ replaces the grafted group's Cl with NHNH₂, releasing HCl", "what_changes": "the central atom M", "here": "Zr"}, {"series": "on β-Si₃N₄(0001) with 6.0 NH₂ and 6.0 NH per nm²: first ZrL₄ binds at N–H and loses L as HL; and in this step N₂H₄ replaces the grafted group's L with NHNH₂, releasing HL", "what_changes": "the ligand L", "here": "Cl"}, {"series": "on β-Si₃N₄(0001) with 6.0 NH₂ and 6.0 NH per nm²: first ZrCl₄ binds at N–H and loses Cl as HCl; and in this step HY replaces the grafted group's Cl with Y, releasing HCl", "what_changes": "the molecule HY", "here": "N₂H₄"}], "method": {"slab": "The slab was cut from the bulk crystal, with five atomic planes. Its lowest layers are held at the bulk's places, and their cut bonds are capped with H. Its top was annealed with the learned potential PET-MAD-S 1.6, and r²SCAN+rVV10 then chose among several forms. The cell has r²SCAN+rVV10's own lattice constants. The crystal's own narrow channels run straight through the slab, to its held back. For this record DFT relaxed all but the 60 held atoms of the slab's 162 (ZrSi₄₅N₆₉H₄₄Cl₃), in a periodic cell of 13.16 by 13.16 Å at 120° (1.50 nm²) that is 25 Å high. Any DFT that went into making the slab beforehand, as for its lattice constants, was done in our DFT code, another plane-wave PAW code.", "dft": "Plane-wave PAW DFT in VASP 6.6.1, with a cutoff of 500 eV, the Γ point alone, Gaussian smearing of 0.01 eV and a dipole correction. Each gas is one molecule in a box, at the same cutoff. The PAW datasets are VASP's Cl_h, H_GW, N_GW_new, Si and Zr_sv_GW, whose projectors are applied in real space on slabs. Structures were converged on r²SCAN+rVV10's own forces, to 0.03 eV/Å unless a doubt says otherwise, by our optimiser, in which a learned potential only chooses the next point. Each energy is then a single point from a fresh start, with its total moment held at a whole number. Where a closed shell on a slab had orbitals that polarise easily, or a narrow gap, a start with opposed moments was tried too, and a triplet if that won, if the gap was narrow or, in r²SCAN+rVV10, if one atom had filled and empty levels close together. A molecule with a small gap was tried at other total moments. Other methods began from r²SCAN+rVV10's moments, and on a slab kept an open shell's total. The lowest state is given, and that search can miss a lower one. The values in HSE06-D3(BJ), rev-vdW-DF2 and RPBE are such single points on r²SCAN+rVV10's structures, and not those methods' own minima or saddles. RPBE has no dispersion term, so can put a state that dispersion binds, as it does a large adsorbed molecule, far too high. Short launches in RPBE start each run, seed its spins, and print the charges of r²SCAN+rVV10's orbitals, which they then hold still. Their energies and forces, of which VASP can warn, aren't used.", "search": "Paths were searched with the potential PET-MAD (PET-MAD-S 1.6, learned from r²SCAN without spin), with D3(BJ) added. From 9 choices of reacting atoms it relaxed 256 poses with the bonds half made, tried to climb from 33 of them to saddles, and drove the bonds from 20 other starts, and found 39 paths, repeats included. The choices were of these sorts: at the grafted Zr, with the molecule's hydrogen going straight to the Cl; at the grafted Zr, with the proton brought to an NH bonded to two Si. A second learned potential made 163 further searches for saddles and relaxed 200 poses of the adsorbed gas. The path that is given began as the second potential's proposal. 6 of the lowest paths were then tried in DFT. The record gives one that runs downhill from the gas if there is one, and otherwise the lowest, preferring those without side reactions. Each saddle has a negative curvature in DFT, and was followed down on both sides. A lower path, or another reaction altogether, may exist. Any barrier between the gas and the path's start wasn't searched for in DFT.", "zero_point_terms": "They are harmonic, from the vibrations of 12 atoms at and around the reacting bonds, with all the others held. Each is for r²SCAN+rVV10's own states, and needn't suit a method whose value is between others. DFT's are from central differences of 0.03 Å, which soften the turning of an X–H, so that a free H₂'s or HF's reads up to about 200i cm⁻¹. "}, "known_errors": ["This sort of step missed our check against measurements. Against 4 measured apparent activation energies, of silanes with silica's OH and of water with Al–CH₃, with zero-point terms added, r²SCAN+rVV10 was off by 0.27 eV on average (31% of their mean size), and too low in 2. On the same structures the error was 0.26 eV (30%) in HSE06-D3(BJ), 0.28 eV (33%) in rev-vdW-DF2, 0.48 eV (56%) in RPBE. Of 5 differences over 0.3 eV between those cases, r²SCAN+rVV10 had the right sign in 3, and was off by 0.45 eV (55%) on average. One reference was measured in supercritical CO₂, and one is our slope through two measured rates. No barrier of a metal precursor, or on a nitride, was checked. As a rough test of energies, one molecule's ligand exchanges in r²SCAN+rVV10 released this share of a whole cycle's measured heat, which includes the film's condensation: 72% for Al₂O₃. These checks, and any counts of repeated searches, are from calculations in our DFT code, another code. On our DFT code's structures for 81 cases, VASP's barriers and energies differed from that code's by a mean 0.016 eV in r²SCAN+rVV10 (1.4% of their mean size), by 0.009 eV or less in HSE06-D3(BJ) and RPBE (under 1%), and by 0.031 eV in rev-vdW-DF2 (3%). In the 38 quickest of 64 cases that were repeated whole, r²SCAN+rVV10's values differed by a median 0.013 eV (1%). But three of those searches ended with another path or site, and had values up to fourfold, or 1.5 eV, apart.", "In 97 random steps of this kind, searched with one potential, a second search with twice the tries found a path more than 0.1 eV lower, or one with no barrier, in 16, where barriers averaged 0.9 eV. Three slower ones hadn't ended, and neither search can find a mechanism that wasn't among its routes.", "In our DFT code, a finer k-mesh moved barriers and reaction energies by under 0.01 eV on average (under 1%), and by 0.17 eV at most.", "Energies are electronic ones, extrapolated to no smearing, with no zero-point, thermal or entropy terms and no spin–orbit coupling. They hold for this slab and coverage, and the slab's size wasn't varied for this case."], "doubts": ["Some of these results are doubtful; see the notes after them."], "reacting_bonds": {"site_and_mechanism": "at the grafted Zr, with the proton brought to an NH bonded to two Si (as the search began, since a pair that it drew together doesn't meet on the path)", "bonds_to_form": ["Zr159–N163"], "bonds_to_break": ["N163–H165", "Zr159–Cl160"], "pairs_that_the_search_drew_together": ["H165–Cl160", "H165–N103"]}, "outcome": "Three saddles were found on the path. The path's largest rise is from the adsorbed complex to the products apart.", "values": [{"quantity": "barrier", "definition": "The energy of saddle 3 less that of the adsorbed complex. It's the path's largest rise from a minimum to a later saddle. The path itself starts 0.33 eV above the latter, and no barrier between those two was calculated.", "eV": null}, {"quantity": "saddle's energy from the gas", "definition": "The energy of saddle 3 less that of the reactants apart. It's negative where the saddle lies below the gas's level.", "eV": null}, {"quantity": "reverse barrier", "definition": "The energy of saddle 1 less that of intermediate 2. It's the largest such rise on the way back from the path's end.", "eV": null}, {"quantity": "largest rise", "definition": "Each method's own largest rise from one state to a later one, between the reactants and the products, among the states that it calculated. In r²SCAN+rVV10 it's from the adsorbed complex to the products apart.", "eV": null}, {"quantity": "adsorption energy", "definition": "The energy of the adsorbed complex less that of the reactants apart. It's negative where the gas binds, before it reacts. Only places near the reacting sites were searched.", "eV": {"r²SCAN+rVV10": -0.73, "HSE06-D3(BJ)": -0.7, "rev-vdW-DF2": -0.67, "RPBE": -0.11}, "agreement": "The slab's 3 methods with dispersion agree on the sign, and span 0.06 eV, or 8% of r²SCAN+rVV10's value. RPBE, without dispersion, has the same sign as r²SCAN+rVV10.", "zero_point_term_to_add_eV": {"r²SCAN+rVV10": 0.06}}, {"quantity": "reaction energy", "definition": "The energy of the products apart less that of the reactants apart. It's negative where the step releases energy. The surface after was relaxed from this path's end, and may not be in its lowest form.", "eV": {"r²SCAN+rVV10": 0.83, "HSE06-D3(BJ)": 0.92, "rev-vdW-DF2": 0.8, "RPBE": 1.07}, "agreement": "The slab's 3 methods with dispersion agree on the sign, and span 0.12 eV, or 14% of r²SCAN+rVV10's value. RPBE, without dispersion, has the same sign as r²SCAN+rVV10.", "zero_point_term_to_add_eV": {"r²SCAN+rVV10": -0.12}}, {"quantity": "reaction energy to the lowest product found", "definition": "The same equation's energy, to the lowest product of a separate search over sites and conformers, which a learned potential proposed and DFT relaxed. No path to that product was calculated. This case's series take this value. Its route or site, before it relaxed: at the grafted Zr, with the molecule's hydrogen going straight to the Cl. In it N163 is bonded to H166, N164 and Zr159.", "eV": {"r²SCAN+rVV10": 0.76, "HSE06-D3(BJ)": 0.87, "rev-vdW-DF2": 0.75, "RPBE": 1.0}, "agreement": "The slab's 3 methods with dispersion agree on the sign, and span 0.12 eV, or 16% of r²SCAN+rVV10's value. RPBE, without dispersion, has the same sign as r²SCAN+rVV10."}, {"quantity": "reaction energy before anything leaves", "definition": "The energy of the path's end less that of the reactants apart. At the path's end the acid is a salt, with its proton on N103, 4.4 Å from the halide.", "eV": {"rev-vdW-DF2": 0.4, "RPBE": 1.37}, "zero_point_term_to_add_eV": {"r²SCAN+rVV10": 0.02}}, {"quantity": "desorption energy of what leaves", "definition": "The energy of the products apart less that of the path's end. It includes the surface's relaxation afterwards, and no barrier to it was searched for. At the path's end the acid is a salt, with its proton on N103, 4.4 Å from the halide.", "eV": {"HSE06-D3(BJ)": 0.45, "rev-vdW-DF2": 0.39, "RPBE": -0.3}, "zero_point_term_to_add_eV": {"r²SCAN+rVV10": -0.13}}], "notes": ["Where two minima follow each other on the path, the saddle between them wasn't located. They can differ in conformation or in bonding.", "No rate is given, since the barrier or the vibrations that were calculated don't support one.", "HSE06-D3(BJ)'s exact exchange is on VASP's coarser grid (PRECFOCK = Fast). "], "states": {"about": "All of these are r²SCAN+rVV10's, unless a key names another method. An atom's number is its place in the cell, and a bonded neighbour is any atom within about 1.3 times the sum of the covalent radii, which at a saddle can be a mere contact. Energies count from the surface before the step, with any arriving gas far away. An imaginary wavenumber is from DFT's curvature along a direction that the optimiser's model gave, so its size is roughly a lower limit. Stiff vibrations are the harmonic ones above 1300 cm⁻¹, of the atoms around the reacting bonds alone. A slab's gap and edges are those of the whole thin slab at its k-points, surface states and underside included, so they aren't the material's own. Where a molecule has no bound empty level, its LUMO is a state of its box. The dipole is the whole cell's, and is positive where its positive end is on top. Bader's charges are from VASP's smooth valence density, in basins that critic2 found, and in tests lay up to 0.23 e from those of our DFT code (about 6% of Si's, and 10% of H's). ", "in_order": [{"state": "the surface before the step", "is": "a minimum", "lengths_Å": {"Zr159–Cl160": 2.46}, "stiff_vibrations_per_cm": [3493], "bonded_neighbours_Å": {"N103": "H127 1.01, Si93 1.71, Si67 1.71", "Zr159": "N97 2.11, N143 2.43, N133 2.46, N151 2.53, Cl160 2.46, Cl162 2.52, Cl161 2.54, Si86 2.89", "Cl160": "Zr159 2.46"}, "bader_charges_e": {"N103": -2.01, "Zr159": 2.46, "Cl160": -0.69}, "gap_eV": {"r²SCAN+rVV10": 3.05, "HSE06-D3(BJ)": 4.01}, "band_edges_from_the_vacuum_eV": {"r²SCAN+rVV10": {"highest_filled": -5.92, "lowest_empty": -2.87}, "HSE06-D3(BJ)": {"highest_filled": -6.52, "lowest_empty": -2.51}}, "dipole_e_Å": -0.64}, {"state": "the arriving gas", "is": "a molecule of N₂H₄", "lengths_Å": {"N163–H165": 1.02}, "stiff_vibrations_per_cm": [1328, 1666, 1680, 3418, 3430, 3524, 3530], "bonded_neighbours_Å": {"N163": "H166 1.01, H165 1.02, N164 1.43", "H165": "N163 1.02"}, "bader_charges_e": {"N163": -0.81, "H165": 0.4}, "homo_lumo_gap_eV": {"r²SCAN+rVV10": 5.76, "HSE06-D3(BJ)": 6.31}}, {"state": "the adsorbed complex", "is": "a minimum off the path, the lowest that was found with the gas whole, which may lie at another site", "energy_eV": -0.73, "lengths_Å": {"N163–H165": 1.02, "N163–H136": 2.01, "H167–Cl162": 2.52}, "stiff_vibrations_per_cm": [1354, 1665, 1693, 3371, 3400, 3450, 3491, 3496], "bonded_neighbours_Å": {"H136": "N133 1.02", "Cl162": "Zr159 2.57", "N163": "H166 1.02, H165 1.02, N164 1.44", "H165": "N163 1.02", "H167": "N164 1.02"}, "bader_charges_e": {"H136": 0.5, "Cl162": -0.71, "N163": -0.84, "H165": 0.42, "H167": 0.46, "sum over the atoms from the gas": 0.03}, "gap_eV": {"r²SCAN+rVV10": 2.98, "HSE06-D3(BJ)": 3.95}}, {"state": "the path's start", "is": "a minimum", "energy_eV": -0.39, "lengths_Å": {"Zr159–N163": 3.56, "N163–H165": 1.02, "Zr159–Cl160": 2.6, "H165–Cl160": 2.84, "H165–N103": 4.3}, "other_bonds_since_the_reactants": "Zr159–N164 formed"}, {"state": "saddle 1", "is": "a saddle", "energy_eV": -0.05, "lengths_Å": {"Zr159–N163": 3.52, "N163–H165": 1.02, "Zr159–Cl160": 3.48, "H165–Cl160": 2.93, "H165–N103": 4.0}, "angles_deg": {"H165–N163–Zr159": 88, "Cl160–Zr159–N163": 59}, "bonded_neighbours_Å": {"N103": "H127 1.04, Si93 1.70, Si67 1.71", "Zr159": "N97 2.12, N143 2.34, N133 2.36, N164 2.43, N151 2.59, Cl162 2.54, Cl161 2.55, Si86 2.89", "Cl160": "none", "N163": "H166 1.02, H165 1.02, N164 1.45", "H165": "N163 1.02"}, "bader_charges_e": {"N103": -2.07, "Zr159": 2.46, "Cl160": -0.77, "N163": -0.79, "H165": 0.42}, "gap_eV": {"r²SCAN+rVV10": 2.87, "HSE06-D3(BJ)": 3.83}, "dipole_e_Å": -0.45, "other_bonds_since_the_reactants": "Zr159–N164 formed"}, {"state": "intermediate 1", "is": "a minimum", "energy_eV": -0.34, "lengths_Å": {"Zr159–N163": 3.44, "N163–H165": 1.02, "Zr159–Cl160": 4.49, "H165–Cl160": 3.55, "H165–N103": 3.41}, "other_bonds_since_the_reactants": "Zr159–N164 formed"}, {"state": "intermediate 2", "is": "a minimum", "energy_eV": -0.56, "lengths_Å": {"Zr159–N163": 3.3, "N163–H165": 1.02, "Zr159–Cl160": 4.52, "H165–Cl160": 4.78, "H165–N103": 5.11}, "stiff_vibrations_per_cm": [1433, 1631, 1639, 2962, 3070, 3376, 3402, 3486], "bonded_neighbours_Å": {"N103": "H127 1.04, Si93 1.70, Si67 1.71", "Zr159": "N97 2.08, N143 2.31, N133 2.35, N164 2.35, N151 2.60, Cl162 2.49, Cl161 2.58, Si86 2.84", "Cl160": "none", "N163": "H166 1.02, H165 1.02, N164 1.45", "H165": "N163 1.02"}, "bader_charges_e": {"N103": -2.07, "Zr159": 2.47, "Cl160": -0.78, "N163": -0.83, "H165": 0.45}, "gap_eV": {"r²SCAN+rVV10": 2.73, "HSE06-D3(BJ)": 3.71}, "dipole_e_Å": -0.39, "other_bonds_since_the_reactants": "Zr159–N164 formed"}, {"state": "saddle 2", "is": "a saddle", "energy_eV": -0.31, "lengths_Å": {"Zr159–N163": 2.82, "N163–H165": 1.02, "Zr159–Cl160": 4.72, "H165–Cl160": 3.82, "H165–N103": 4.45}, "angles_deg": {"H165–N163–Zr159": 116, "Cl160–Zr159–N163": 39}, "stiff_vibrations_per_cm": [1431, 1564, 1607, 3068, 3285, 3305, 3466, 3499], "bonded_neighbours_Å": {"N103": "H127 1.02, Si93 1.70, Si67 1.71", "Zr159": "N97 2.13, N164 2.28, N133 2.32, N143 2.43, N151 2.52, N163 2.82, Cl162 2.50, Cl161 2.62, Si86 2.84", "Cl160": "none", "N163": "H165 1.02, H166 1.03, N164 1.45, Zr159 2.82", "H165": "N163 1.02"}, "bader_charges_e": {"N103": -2.06, "Zr159": 2.48, "Cl160": -0.79, "N163": -0.9, "H165": 0.45}, "gap_eV": {"r²SCAN+rVV10": 2.57, "HSE06-D3(BJ)": 3.55}, "dipole_e_Å": -0.45, "other_bonds_since_the_reactants": "Zr159–N164 formed"}, {"state": "intermediate 3", "is": "a minimum", "energy_eV": -0.43, "lengths_Å": {"Zr159–N163": 2.38, "N163–H165": 1.02, "Zr159–Cl160": 4.77, "H165–Cl160": 3.53, "H165–N103": 3.94}, "other_bonds_since_the_reactants": "Zr159–N164 formed"}, {"state": "intermediate 4", "is": "a minimum", "energy_eV": -0.48, "lengths_Å": {"Zr159–N163": 2.28, "N163–H165": 1.02, "Zr159–Cl160": 4.9, "H165–Cl160": 3.17, "H165–N103": 2.76}, "other_bonds_since_the_reactants": "Zr159–N164 formed"}, {"state": "saddle 3", "is": "a saddle", "lengths_Å": {"Zr159–N163": 2.17, "Zr159–Cl160": 4.35, "H165–Cl160": 4.26, "H165–N103": 1.15}, "angles_deg": {"H165–N163–Zr159": 126, "Cl160–Zr159–N163": 44}, "stiff_vibrations_per_cm": [1389, 1485, 1620, 1809, 2691, 3181, 3419, 3455], "bonded_neighbours_Å": {"N103": "H127 1.07, H165 1.15, Si93 1.79, Si67 1.80", "Zr159": "N97 2.16, N163 2.17, N164 2.25, N143 2.40, N133 2.51, N151 2.69, Cl161 2.52, Cl162 2.59", "Cl160": "none", "N163": "H166 1.02, N164 1.45, Zr159 2.17", "H165": "N103 1.15"}, "bader_charges_e": {"N103": -1.93, "Zr159": 2.43, "Cl160": -0.77, "N163": -0.9, "H165": 0.52}, "gap_eV": {"r²SCAN+rVV10": 3.43, "HSE06-D3(BJ)": 4.42}, "dipole_e_Å": -0.95, "other_bonds_since_the_reactants": "Zr159–N164 formed"}, {"state": "the path's end", "is": "a minimum", "lengths_Å": {"Zr159–N163": 2.16, "N163–H165": 1.76, "Zr159–Cl160": 4.39, "H165–Cl160": 4.38, "H165–N103": 1.09}, "bonded_neighbours_Å": {"N103": "H127 1.08, H165 1.09, Si67 1.80, Si93 1.80", "Zr159": "N163 2.16, N97 2.17, N164 2.24, N143 2.41, N133 2.52, N151 2.70, Cl161 2.53, Cl162 2.59", "Cl160": "none", "N163": "H166 1.02, N164 1.45, Zr159 2.16", "H165": "N103 1.09"}, "bader_charges_e": {"N103": -1.91, "Zr159": 2.43, "Cl160": -0.78, "N163": -0.91, "H165": 0.52}, "gap_eV": {"r²SCAN+rVV10": 3.53, "HSE06-D3(BJ)": 4.52}, "dipole_e_Å": -0.97, "other_bonds_since_the_reactants": "Zr159–N164 formed"}, {"state": "the surface after the step", "is": "a minimum", "lengths_Å": {"Zr159–N163": 2.16}, "stiff_vibrations_per_cm": [1399, 1608, 3120, 3417, 3448, 3522], "bonded_neighbours_Å": {"N103": "H127 1.03, Si93 1.71, Si67 1.71", "Zr159": "N163 2.16, N97 2.16, N164 2.30, N143 2.34, N133 2.50, N151 2.64, Cl161 2.57, Cl162 2.58", "N163": "H166 1.02, N164 1.44, Zr159 2.16"}, "bader_charges_e": {"N103": -2.06, "Zr159": 2.44, "N163": -0.88}, "gap_eV": {"r²SCAN+rVV10": 3.67, "HSE06-D3(BJ)": 4.54}, "band_edges_from_the_vacuum_eV": {"r²SCAN+rVV10": {"highest_filled": -5.22, "lowest_empty": -1.55}, "HSE06-D3(BJ)": {"highest_filled": -5.82, "lowest_empty": -1.28}}, "dipole_e_Å": -0.07, "other_bonds_since_the_reactants": "Zr159–N164 formed"}, {"state": "the leaving gas", "is": "a molecule of HCl", "lengths_Å": {"H165–Cl160": 1.28}, "stiff_vibrations_per_cm": [2972], "bonded_neighbours_Å": {"Cl160": "H165 1.28", "H165": "Cl160 1.28"}, "bader_charges_e": {"Cl160": -0.29, "H165": 0.29}, "homo_lumo_gap_eV": {"r²SCAN+rVV10": 7.8, "HSE06-D3(BJ)": 8.31}}]}, "structures": {"about": "Positions in Å of the reacting groups and the atoms that hold them, with the vacuum along +z. The slab is periodic in its plane, so two bonded atoms may be printed a cell apart. The minima and saddles are r²SCAN+rVV10's.", "the path's start": "Si67 -3.91 11.20 11.56; Si93 -5.45 8.97 13.01; N103 -4.45 10.35 12.95; H127 -4.66 11.04 13.69; Zr159 -0.38 9.98 15.16; Cl160 -2.25 11.73 15.61; N163 -2.73 9.10 17.68; N164 -1.45 9.73 17.42; H165 -3.38 9.54 17.04; H166 -2.61 8.13 17.37; H167 -0.76 9.22 17.98; H168 -1.51 10.66 17.83", "saddle 2": "Si67 -3.92 11.21 11.55; Si93 -5.43 8.98 13.02; N103 -4.43 10.35 12.94; H127 -4.34 10.95 13.75; Zr159 -0.24 10.09 15.09; Cl160 -2.46 13.97 16.56; N163 -2.59 10.87 16.43; N164 -1.22 11.24 16.78; H165 -2.94 10.23 17.13; H166 -3.12 11.75 16.48; H167 -0.96 10.91 17.71; H168 -1.23 12.28 16.80", "saddle 3": "Si67 -3.88 11.23 11.54; Si93 -5.43 8.94 13.03; N103 -4.37 10.39 13.05; H127 -4.87 11.16 13.60; Zr159 -0.46 9.99 15.12; Cl160 -2.37 13.74 16.24; N163 -2.38 10.94 14.76; N164 -2.33 10.67 16.18; H165 -3.49 10.44 13.78; H166 -2.38 11.96 14.72; H167 -3.12 10.14 16.53; H168 -2.27 11.57 16.69", "the path's end": "Si67 -3.88 11.23 11.53; Si93 -5.44 8.93 13.03; N103 -4.38 10.39 13.04; H127 -4.85 11.18 13.61; Zr159 -0.44 9.99 15.14; Cl160 -2.40 13.75 16.26; N163 -2.35 10.96 14.88; N164 -2.24 10.65 16.29; H165 -3.53 10.38 13.71; H166 -2.34 11.98 14.87; H167 -3.02 10.11 16.65; H168 -2.17 11.53 16.82"}, "notes_on_the_results": {"doubts": ["Another proposed path, which might be lower, came to nothing in DFT. The path has a hump, at which no saddle was found."]}, "run_times": ["search for the lowest product with the learned potential PET-MAD and D3(BJ), 2 runs (164 to 168 atoms): 545 to 1,081 s each on 16 vCPUs (AMD EPYC).", "first guesses at the step's saddles with the learned potential PET-MAD and D3(BJ), 2 runs (164 to 168 atoms): 773 to 968 s each on 16 vCPUs (AMD EPYC).", "relaxations with a learned potential, and not DFT, 3 runs (162 to 168 atoms): 31 to 58 s each on one shared H100.", "checks of the proposed structures with the learned potential PET-MAD and D3(BJ), 3 runs (164 to 168 atoms): 55 to 302 s each on 8 vCPUs (AMD EPYC, Intel Xeon).", "r²SCAN+rVV10 relaxation in VASP, with the learned potential PET-MAD choosing the steps, 14 runs (159 to 168 atoms): 346 to 1,142 s each on 32 vCPUs (AMD EPYC, Intel Xeon).", "r²SCAN+rVV10 single point in VASP, after a rough start in RPBE, 23 runs (159 to 168 atoms): 250 to 1,191 s each on 32 vCPUs (AMD EPYC, Intel Xeon).", "r²SCAN+rVV10 relaxation of a molecule in VASP, with the learned potential PET-MAD choosing the steps, 3 runs (2 to 6 atoms): 74 to 318 s each on 8 vCPUs (AMD EPYC, Intel Xeon).", "r²SCAN+rVV10 single point of a molecule in VASP, after a rough start in RPBE, 3 runs (2 to 6 atoms): 90 to 165 s each on 8 vCPUs (AMD EPYC).", "search for the step's paths with the learned potential PET-MAD and D3(BJ) (168 atoms): 14,026 s on 16 vCPUs (AMD EPYC).", "searches for saddles and their ends with a learned potential, and not DFT, 3 runs (168 atoms): 33 to 461 s each on one shared H100.", "turning groups about their bonds, with no energies: 3 s on 4 vCPUs (Intel Xeon).", "r²SCAN+rVV10 search for saddles and their ends in VASP, with the learned potential PET-MAD choosing the steps (168 atoms): 37,855 s on 32 vCPUs (AMD EPYC).", "rev-vdW-DF2 single point in VASP, after a rough start in RPBE, 9 runs (162 to 168 atoms): 212 to 910 s each on 16 vCPUs (AMD EPYC, Intel Xeon).", "RPBE single point in VASP, after a rough start in RPBE, 9 runs (162 to 168 atoms): 170 to 1,020 s each on 16 vCPUs (AMD EPYC, Intel Xeon).", "HSE06-D3(BJ) single point in VASP, after a rough start in RPBE, 9 runs (162 to 168 atoms): 621 to 1,038 s each on 32 vCPUs (AMD EPYC, Intel Xeon).", "rev-vdW-DF2 single point of a molecule in VASP, after a rough start in RPBE, 2 runs (2 to 6 atoms): 25 to 43 s each on 8 vCPUs (AMD EPYC).", "RPBE single point of a molecule in VASP, after a rough start in RPBE, 2 runs (2 to 6 atoms): 15 to 24 s each on 8 vCPUs (AMD EPYC).", "HSE06-D3(BJ) single point of a molecule in VASP, after a rough start in RPBE, 2 runs (2 to 6 atoms): 20 to 35 s each on 8 vCPUs (AMD EPYC).", "r²SCAN+rVV10 force constants by finite differences in VASP, 8 runs (162 to 168 atoms): 3,527 to 12,441 s each on 32 vCPUs (AMD EPYC).", "r²SCAN+rVV10 force constants by finite differences in VASP, 2 runs (2 to 6 atoms): 213 to 969 s each on 8 vCPUs (AMD EPYC)."]}